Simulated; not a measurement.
{"formula": "(NH4)2CrCl5·H2O", "space_group": "Pnma", "property": "refractive index and optical absorption", "method": {"name": "r²SCAN+U+rVV10 by independent particles, moved to HSE06's gap, without excitons, local fields, phonons or spin–orbit coupling", "program": "dft", "known_error": "We have no test on magnets, and in our tests on 54 other crystals with direct gaps over 1.2 eV, it missed the refractive index measured below the gap by 3% on average."}, "notes": ["In a magnet one shift for all transitions is crude, and those within an ion's own shell, which colour many such crystals, are missing.", "The onsets share the error of HSE06's gap. In our tests on 44 magnetic insulators of 3d metals, HSE06 missed the measured gap, mostly an edge of absorption, by 0.7 eV on average, and was usually too wide.", "Coordinates of k are in the reciprocal axes of the conventional cell.", "The remaining notes are on the crystal's structure and ground state.", "In our tests on oxides, the gap in r²SCAN with a U missed measured ones by 0.5 eV on average, and was about as often too wide as too narrow.", "r²SCAN+U+rVV10 can choose the wrong magnetic order, or give one to a crystal that really has none."], "structure": {"cell": {"a": 13.514, "b": 9.789, "c": 6.838}, "sites": [["N", "8d", 0.1362, -0.0068, 0.1679], ["H", "8d", 0.0324, 0.6692, 0.5519], ["H", "8d", 0.0621, 0.5094, 0.2003], ["H", "8d", 0.1435, -0.0105, 0.0188], ["H", "8d", 0.1668, 0.0818, 0.2221], ["H", "8d", 0.1705, 0.5901, 0.2299], ["Cr", "4c", 0.1103, 0.25, 0.6954], ["O", "4c", 0.4887, 0.25, 0.9797], ["Cl", "4c", 0.0077, 0.25, 0.9719], ["Cl", "4c", 0.2169, 0.25, 0.4228], ["Cl", "4c", 0.2478, 0.25, 0.8998], ["Cl", "8d", 0.1052, 0.0085, 0.6848]], "relaxed_in": "r²SCAN+U+rVV10 (U = 1 eV on Cr)", "starting_structure": "a calculated one from the Materials Project"}, "values": {"refractive_index_at_long_wavelengths": 1.74, "electronic_permittivity": 3.03, "refractive_index_at_589_nm": 1.77, "refractive_index_at_589_nm_by_polarisation": {"along a": 1.75, "along b": 1.79, "along c": 1.78}, "birefringence_at_long_wavelengths": 0.042, "birefringence_at_589_nm": 0.046, "abbe_number": 32, "onset_of_direct_absorption_at_1_per_μm_eV": 4.31, "onset_above_band_gap_eV": 0.21, "onset_of_direct_absorption_at_10_per_μm_eV": 4.87, "direct_absorption_at_589_nm_per_μm": 0, "efficiency_of_an_ideal_solar_cell_0.5_μm_thick_by_direct_absorption_percent": 0.0}, "ground_state": {"method": "r²SCAN+U+rVV10", "program": "dft", "energy_above_hull_meV_per_atom": 0, "magnetic_order": "antiferromagnetic"}, "notes_on_the_results": {"notes": ["Every transition is moved up by 1.23 eV, which makes the least direct gap 4.15 eV, as in HSE06. The band gap in HSE06 is 4.11 eV, and without phonons nothing is absorbed between the two. The calculated cell is nearly 2 copies of a smaller one, whose bands it folds together, so the least direct gap here may be an indirect gap of that smaller cell.", "The transition across r²SCAN+U+rVV10's least direct gap, at the zone-boundary point k = (0, 0, 0.5) in this cell's folded zone, is forbidden or nearly so: its Kane energy 2|p|²/m is under 0.01 eV. The first transition at that point whose mean Kane energy is 1 eV or more lies 2.23 eV higher.", "The polarisations' onsets lie close together: their spread, from where one reaches 1 per μm to where all do, is 0.06 eV.", "Up to 11 eV, the mean ε₂, smoothed by 0.1 eV, has peaks of 1.3 at 5.1 eV, 3.4 at 6.4 eV and 1.7 at 8.1 eV."]}, "run_times": {"this_property": ["HSE06 single point with band energies (76 atoms, 12 k-points, bands at 6 k-points, spin-polarised): 3.3 min on 32 vCPUs (Intel Xeon).", "r²SCAN+U+rVV10 single point with independent-particle optics (76 atoms, 48 k-points, 24-point k-mesh for the optics, 374 bands, k·p interpolation between the k-points, spin-polarised): 4.0 min on 16 vCPUs (Intel Xeon).", "r²SCAN+U+rVV10 single point with independent-particle optics (76 atoms, 48 k-points, 1 k-point for the optics, 132 empty bands, spin-polarised): 5.5 min on 16 vCPUs (Intel Xeon).", "Together these used 4.3 vCPU-hours."]}}